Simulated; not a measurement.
{"formula": "CoPdO2", "space_group": "R-3m", "property": "the elastic constants, and the bulk, shear and Young's moduli", "method": {"name": "small strains, starting from the crystal as relaxed in revPBE", "program": "our DFT code", "run_in": "revPBE", "as_run": ["Our DFT code strained the relaxed crystal, in revPBE."], "in_general": "The cell is strained slightly along each independent direction, its atoms are relaxed, and the elastic constants are read from the stresses, in the ground state's own method and magnetic order. The moduli are Hill's means for a dense polycrystal at 0 K. They say how a perfect crystal gives at first, and nothing of when it yields or breaks. Our DFT code, VASP or ABINIT gives the forces and stresses, and our own scripts fit the constants to them. Outside our DFT code they also relax the atoms, and they correct VASP's stress for its cutoff."}, "notes": ["Our DFT code strained the relaxed crystal, in revPBE."], "values": {"bulk_modulus_in_GPa": 187, "shear_modulus_in_GPa": 82, "Young's_modulus_in_GPa": 215}, "structure": {"cell": {"a": 2.883, "c": 17.941}, "sites": [["Co", "3a", 0, 0, 0], ["Pd", "3b", 0, 0, 0.5], ["O", "6c", 0, 0, 0.3871]], "relaxed_in": "revPBE", "starting_structure": "a calculated one from the Materials Project"}, "notes_on_the_results": {"notes": ["Elastic constants in GPa (atoms relaxed under strains of about 2%, x along a and y in the plane of a and b): C₁₁ = 287, C₁₂ = 106, C₁₃ = 119, C₃₃ = 469, C₄₄ = 56.6, C₁₄ = −3.4.", "A polycrystal, by Hill's mean: bulk modulus 187 GPa, shear modulus 82.1 GPa, Young's modulus 215 GPa, Poisson's ratio 0.31."]}, "run_times": {"this_calculation": ["Our DFT code, revPBE relaxation in a fixed cell for the elastic constants, 4 runs (4 atoms, 25×25×25 k-mesh): from 48 s (4 steps) to 2.3 min (5 steps) on 16 vCPUs, summing to 6.0 min."]}}